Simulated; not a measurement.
{"formula": "Sr(OH)2", "space_group": "Pnma", "property": "an error bar on a formation energy", "method": {"name": "BEEF-vdW's ensemble, starting from the crystal as relaxed in r²SCAN", "program": "VASP 6.6.1", "settings": {"compare": "elements"}, "run_in": "BEEF-vdW", "as_run": ["Energies in BEEF-vdW, by VASP. Each spread is one standard deviation over its ensemble of functionals, with the structures and densities held.", "The crystal was relaxed again in BEEF-vdW, and its volume grew by 10.0%."], "by_quantity": ["formation energy: BEEF-vdW, with its ensemble's spread"], "in_general": "The crystal, its elements and competing phases are relaxed in BEEF-vdW, which has an ensemble of variants (Wellendorff et al., 2012). All variants are GGAs with the same dispersion, so their spread misses shared errors. Of our 124 nonmagnetic compounds, 65% had a measured enthalpy within one spread. BEEF-vdW's formation enthalpies averaged 0.18 eV per atom too shallow for insulators, 0.12 for carbides, nitrides and borides, and about right for intermetallics. VASP gives the energies, their parts, forces and stresses, and ASE makes the ensemble's members from the parts. Our own scripts step the structures to their minima, take differences between phases, and work out the members' spread and shares."}, "notes": ["Energies in BEEF-vdW, by VASP. Each spread is one standard deviation over its ensemble of functionals, with the structures and densities held.", "It wasn't set against any competing phase."], "caution": "Some of these results are doubtful; see the notes after them.", "values": {"formation_energy_in_BEEF-vdW_in_eV_per_atom": "-1.849 (relaxed again to a volume 10% larger than its ground state's)", "spread_of_the_formation_energy_over_BEEF-vdW's_ensemble_in_eV_per_atom": "0.175 (relaxed again to a volume 10% larger than its ground state's)"}, "structure": {"cell": {"a": 9.833, "b": 3.915, "c": 6.041}, "sites": [["Sr", "4c", 0.1602, 0.25, 0.102], ["O", "4c", 0.3737, 0.25, 0.8706], ["O", "4c", 0.3939, 0.25, 0.3473], ["H", "4c", 0.4093, 0.25, 0.1885], ["H", "4c", 0.4717, 0.25, 0.8718]], "relaxed_in": "r²SCAN", "starting_structure": "a calculated one from the Materials Project"}, "notes_on_the_results": {"notes": ["The crystal was relaxed again in BEEF-vdW, and its volume grew by 10.0%.", "Formation energy: −1.849 eV per atom, with a spread of 0.175, from fcc Sr (space group Fm-3m), O₂ molecules and H₂ molecules.", "In BEEF-vdW the crystal relaxed again to a volume 10% larger than its ground state's. So a difference from a value for the ground state's structure may be partly the structure's."], "on_the_method": {"uncertainty_of_the_calculation": {"formation energy": "0.17 eV per atom"}}}, "run_times": {"this_calculation": ["VASP, BEEF-vdW single point, 2 runs (20 atoms): 21 s (24 k-points, light settings) and 1.7 min (96 k-points) on 32 vCPUs.", "The learned potential PET-OMat, finite-difference Hessian to precondition DFT's relaxation (20 atoms): 11 s on 4 vCPUs (Intel Xeon).", "VASP, BEEF-vdW relaxation (20 atoms, 24 k-points, 7 steps): 4.1 min on 32 vCPUs (AMD EPYC).", "VASP, BEEF-vdW single point with its error ensemble (20 atoms, 96 k-points): 65 s on 32 vCPUs (Intel Xeon).", "VASP, BEEF-vdW single point with its error ensemble, 3 runs: from 16 s (1 atom, 2,000 k-points) to 4.4 min (2 atoms, 1 k-point, spin-polarised) on 16 vCPUs (AMD EPYC), summing to 7.1 min.", "Together these used 5.7 vCPU-hours."]}}